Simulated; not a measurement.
{"formula": "Zr3Rh2Si4", "space_group": "C2/m", "property": "optical response and colour of a metal", "method": {"name": "r²SCAN", "program": "dft", "known_error": "In our tests on 21 metals, its reflectance near 633 nm missed the measured one by 4 percentage points in the median, but by 19 to 28 in copper, TiN and AuAl₂, and in an earlier test by 38 in VN."}, "notes": ["The spectrum is that of independent particles, without local fields or spin–orbit coupling. The free electrons' damping isn't calculated, but taken as 0.1 eV. The transitions between bands are smeared by 0.1 eV, and their lifetimes, which would smooth peaks and dips, are left out.", "A reflectance is a flat surface's at normal incidence, and the colour is that of its mirror reflection in daylight. They and ε are means over polarisations. The film is free-standing and has that mean ε, and the sunlight is AM1.5G. The sphere is far smaller than the wavelength, and a value for a range is a mean over photon energy.", "The lowest plasmon is taken as the first energy at which ε₁ rises through zero with an ε₂ under 2, or under 5 if that zero is sharp. The strongest peak of energy loss can lie far higher. Over 8 eV ε₁ often grazes zero, so the plasmon can be many eV wide, and another zero could have counted. Its energy hasn't been tested against measurement."], "values": {"unscreened_plasma_energy_of_free_electrons_eV": 2.92, "least_unscreened_plasma_energy_over_polarisations_eV": 2.19, "polarisation_of_plasmon_and_onset": "in the direction in which the crystal conducts best", "lowest_plasmon_eV": 18.49, "interband_onset_eV": null, "reflectance_percent": {"450 nm": 47, "550 nm": 50, "633 nm": 55, "650 nm": 55}, "permittivity_at_633_nm": {"ε1": 0.44, "ε2": 22}, "interband_ε2": {"0.5 eV": 62, "0.75 eV": 44, "1 eV": 31, "1.25 eV": 25, "1.5 eV": 26, "2 eV": 21, "3 eV": 13, "5 eV": 11}, "colour_CIELAB": {"L*": 77, "a*": 1, "b*": 4, "C*": 4}, "sunlight_absorbed_by_an_opaque_piece_percent": 45, "daylight_through_a_10_nm_film_percent": 24, "width_of_hyperbolic_range_eV": 0.0, "absorption_of_a_small_sphere_in_water_um2_per_um3": {"400 to 700 nm": 15, "700 to 1350 nm": 4.9}, "mean_interband_ε2_from_800_to_2500_nm": 35}, "structure": {"cell": {"a": 10.284, "b": 3.951, "c": 7.703, "beta": 109.82}, "sites": [["Zr", "2a", 0, 0, 0], ["Zr", "4i", 0.3778, 0, 0.302], ["Rh", "4i", 0.3145, 0, 0.6429], ["Si", "4i", 0.0796, 0, 0.4073], ["Si", "4i", 0.283, 0, 0.9309]], "relaxed_in": "r²SCAN", "starting_structure": "a calculated one from the Alexandria database"}, "ground_state": {"method": "r²SCAN", "program": "dft", "energy_above_hull_meV_per_atom": 42, "magnetic_order": "none"}, "notes_on_the_results": {"notes": ["The free electrons' plasma energy is 2.92 eV (3.3 at 10° from a, 3.1 along b and 2.2 nearly perpendicular to the ab plane). The plasmon is given for light polarised in the direction in which the crystal conducts best. That polarisation's ε₁ first rises through zero at 1.27 eV, but with an ε₂ of 25 that is too damped to count as a plasmon. The lowest zero that is sharp, or has little loss, is the plasmon at 18.49 eV.", "For light polarised in the direction in which the crystal conducts best, the ε₂ of the transitions between bands is already over 1 at 0.3 eV, the lowest energy that is looked at, so no onset is given. A clear window, in which it stays under 1 just above the plasmon, is looked for only where the plasmon lies under 5 eV.", "At 633 nm, by axis, ε is −0.69 + 19i along a, −0.45 + 24i along b and 2.5 + 23i perpendicular to the ab plane. Depending on the polarisation, the reflectance runs from 50 to 57%, a contrast of 7 points.", "The absorption of a small sphere of it in water has no strong, clear peak between 0.5 and 5 eV, but rises to 42 μm² per μm³ by 5 eV. The sphere's plasmon needs ε₁ near −3.5 and a small ε₂.", "From 5.20 eV to 6.42 eV, ε₁ is negative for one polarisation and positive for another, and that is the widest of several such stretches. But to count as hyperbolic it has to be larger in size than ε₂ in both, and no such range is 0.05 eV wide. Within that stretch it comes nearest at 5.90 eV, where ε is −1.1 + 9.9i along b and 1.1 + 9.7i nearly perpendicular to the bc plane."]}, "run_times": {"this_property": ["r²SCAN single point with independent-particle optics (9 atoms, 480 k-points, 240-point k-mesh for the optics, 114 bands, k·p interpolation between the k-points): 30 s on 16 vCPUs (AMD EPYC)."]}}